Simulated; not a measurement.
{"formula": "NiIr3O6", "space_group": "P2/m", "property": "magnetic ground state among collinear orders", "method": {"name": "r²SCAN", "program": "dft", "known_error": "On oxides and halides that come out as metals without a U in our tests, it told rightly whether a magnet has a net moment or is an antiferromagnet in 25 of 44, and gave moments to 32 of 38 that have no magnetic order. Its competing phases and elements may have used any of our builds. Put on one zero, their energies agreed within 0.13 meV per atom in nine of ten, but about one magnetic run in fifty ended in another state."}, "notes": ["The moments are spins alone, and a site's is that within a sphere whose radius is about 0.4 of its atom's shortest bond.", "A label such as Ir1 counts that element's sites, in the structure's order.", "The values with spin–orbit coupling rest on a further run, with no atom moved and the spins started along c. All the others leave it out.", "The polarisation is averaged over about 0.1 eV.", "Moments that are too large can reverse the polarisation's sign, as they do in iron.", "In our tests r²SCAN made most magnetic metals' net moments too large, a few by over half. A weak moment can be several times too large, and even a large one may not be real.", "Without a U, r²SCAN can turn an insulating oxide or halide with moments into a metal."], "caution": "Some of these results are doubtful; see the notes after them.", "structure": {"cell": {"a": 6.053, "b": 3.105, "c": 6.185, "beta": 109.32}, "sites": [["Ni", "1a", 0, 0, 0], ["Ir", "1e", 0.5, 0.5, 0], ["Ir", "1f", 0, 0.5, 0.5], ["Ir", "1g", 0.5, 0, 0.5], ["O", "2m", 0.1894, 0, 0.4903], ["O", "2m", 0.3987, 0, 0.1612], ["O", "2n", 0.1315, 0.5, 0.8477]], "relaxed_in": "r²SCAN", "starting_structure": "a calculated one from the Alexandria database"}, "values": {"magnetic_order": "ferromagnetic", "kind_of_order_is_decided_in_this_method": true, "net_moment_μB_per_formula_unit": 1.59, "magnetisation_T": 0.17, "site_moments_μB": {"Ni": 1.57, "Ir1": -0.08, "Ir2": -0.07, "O3": 0.03, "O2": 0.04}, "spin_polarisation_at_fermi_level_percent": 50, "with_spin_orbit": {"sizes_of_spin_moments_μB": {"Ni": 1.57}, "net_spin_moment_μB_per_formula_unit": 1.66}, "without_it_on_the_same_k_points": {"sizes_of_spin_moments_μB": {"Ni": 1.56}, "net_spin_moment_μB_per_formula_unit": 1.54}, "list_of_orders_from_another_structure_or_filling": [{"order": "parallel spins", "energy_meV_per_magnetic_atom": 0}, {"order": "spins opposed in none of the Ni–Ni pairs at 3.12 Å and half at 6.14 Å", "energy_meV_per_magnetic_atom": 7.1}, {"order": "spins opposed in half of the Ni–Ni pairs at 3.12 Å and none at 6.14 Å", "energy_meV_per_magnetic_atom": 7.3}, {"order": "spins opposed in none of the Ni–Ni pairs at 3.12 Å and all at 6.14 Å", "energy_meV_per_magnetic_atom": 14.2}, {"order": "spins opposed in all of the Ni–Ni pairs at 3.12 Å and none at 6.14 Å", "energy_meV_per_magnetic_atom": 26}]}, "ground_state": {"method": "r²SCAN", "program": "dft", "energy_above_hull_meV_per_atom": 147}, "notes_on_the_results": {"notes": ["By their coarse meshes of k-points, the list's energies can be several meV off.", "The runs in the list of orders had another structure, spin state or filling of the orbitals than the ground state, so their energies don't measure the coupling of its spins.", "The crystal's relaxation began in space group Cmmm with 10 atoms in the primitive cell, and didn't keep that symmetry.", "This is the lowest state found from 13 collinear starts. The list's distances and energies, per Ni, are from rougher runs with fewer k-points, on the structure to which parallel spins first relaxed. With the two compared states relaxed and with the full k-points, the best other state lies 12.2 meV per Ni higher. The list leaves out further states, from +22 up.", "Parallel spins gain 195 meV per Ni by a distortion that changes the crystal's symmetry, to which an opposed order led, and the comparison allows for that."]}}